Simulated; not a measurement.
{"formula": "Cs4Ag2SbP", "space_group": "Amm2", "property": "band gap", "method": {"name": "HSE06, without phonons or spin–orbit coupling, but for the values that name the coupling", "program": "dft", "known_error": "In our tests on 80 compounds of Cu or Ag, HSE06 missed the measured gap by 0.35 eV on average, and was usually too narrow."}, "notes": ["The change that spin–orbit coupling makes to the gap is from HSE06 made self-consistent with it.", "Coordinates of k are in the reciprocal axes of the conventional cell."], "values": {"band_gap_eV": 1.67, "gap_type": "indirect, but nearly direct", "valence_top_at": "Γ", "conduction_bottom_at": "zone-boundary point k = (0, 0.5, 0.5)", "least_direct_gap_eV": 1.7, "least_direct_gap_at": "Γ", "band_gap_with_spin_orbit_eV": 1.65, "least_direct_gap_with_spin_orbit_eV": 1.68}, "structure": {"cell": {"a": 6.588, "b": 11.25, "c": 8.079}, "sites": [["Cs", "4d", 0, 0.1643, 0], ["Cs", "4e", 0.5, 0.1743, 0.3], ["Ag", "4c", 0.2766, 0, 0.6745], ["Sb", "2a", 0, 0, 0.4297], ["P", "2b", 0.5, 0, 0.914]], "relaxed_in": "r²SCAN+rVV10", "starting_structure": "a calculated one from the Open Quantum Materials Database"}, "ground_state": {"method": "r²SCAN+rVV10", "program": "dft", "energy_above_hull_meV_per_atom": 11, "band_gap_eV": 1.26, "band_gap_with_spin_orbit_eV": 1.25, "magnetic_order": "none"}, "run_times": {"this_property": ["HSE06 single point with band energies, 2 runs (8 atoms): 10 s (3×3×3 k-mesh, bands at 1 k-point) and 31 s (60 k-points, bands at 4 k-points) on 16 vCPUs (Intel Xeon).", "HSE06+SOC single point with band energies (8 atoms, 3×3×3 k-mesh, bands at 1 k-point): 94 s on 16 vCPUs (Intel Xeon).", "Together these used 36 vCPU-minutes."]}}